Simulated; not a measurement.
{"formula": "KZnSbS3", "space_group": "P2_1/m", "property": "Mössbauer parameters", "of": {"nucleus": "121Sb"}, "method": {"name": "r²SCAN+rVV10", "program": "dft", "known_error": "In our tests its isomer shifts missed 16 measured ones by 0.5 mm/s on average, and its quadrupole couplings missed 83 measured ones of various elements, three of them Sb's, by 10% in the median."}, "notes": ["The parameters are for atoms at rest. Velocities are for the γ ray of 37.13 keV. The coupling is eQVzz, for the ground level's tabulated quadrupole moment Q of −543 mb (Stone, IAEA, INDC(NDS)-0833, 2021).", "The isomer shift is against InSb, from the density at the nucleus by a straight line that is fitted to the measured shifts of 16 sites. In our tests that line put InSb itself at +0.47 mm/s, and not at zero. How well it ranks similar crystals hasn't been tested.", "Spin–orbit coupling is left out, which can move the gradients at and beside Sb. In our tests it moved some heavy elements' by next to nothing, and Bi's in Bi₂Se₃ by over half.", "The remaining notes are on the crystal's structure and ground state.", "The gap in r²SCAN+rVV10 is typically 20 to 30% too narrow, by our tests."], "values": {"sites": {"Sb": {"isomer_shift_mm_per_s": -6.68, "quadrupole_coupling_mm_per_s": 10.06, "Vzz_1e21_V_per_m2": -22.9, "asymmetry": 0.08, "Vzz_axis": "along c (towards a neighbouring S)"}}}, "structure": {"cell": {"a": 8.931, "b": 3.913, "c": 9.2, "beta": 99.25}, "sites": [["K", "2e", 0.1538, 0.25, 0.2063], ["Zn", "2e", 0.0967, 0.25, 0.5938], ["Sb", "2e", 0.6388, 0.25, 0.15], ["S", "2e", 0.1534, 0.25, 0.8516], ["S", "2e", 0.5939, 0.25, 0.8811], ["S", "2e", 0.8258, 0.25, 0.5145]], "relaxed_in": "r²SCAN+rVV10", "starting_structure": "a calculated one from the Alexandria database"}, "ground_state": {"method": "r²SCAN+rVV10", "program": "dft", "energy_above_hull_meV_per_atom": 57, "magnetic_order": "none"}, "notes_on_the_results": {"notes": ["By Löwdin's projections, Sb's valence shell holds 1.88 s and 2.33 p electrons, of which the p orbital along the axis of Vzz holds 0.86 electrons, and the two across it 0.74 each on average. These counts move charge from anions to cations, so they compare only between sites with like neighbours, and to about 0.03 electron. In our tests an imbalance of under 0.2 electron followed the gradient poorly. In a few test crystals an s electron was worth about −19 mm/s of shift, and a p electron +1."]}, "run_times": {"this_property": ["r²SCAN+rVV10 single point with electric field gradients (12 atoms, 120 k-points): 11 s on 16 vCPUs (Intel Xeon).", "r²SCAN+rVV10 single point (12 atoms, 120 k-points): 6 s on 16 vCPUs (AMD EPYC).", "Together these used 4.5 vCPU-minutes."]}}